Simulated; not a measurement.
{"formula": "La2Ni3AlSn4", "space_group": "P-4m2", "property": "relaxed structure and formation energy", "method": {"name": "r²SCAN", "program": "dft", "known_error": "On alloys and other crystals with few anions or none in our tests, it missed measured formation enthalpies by 0.05 eV per atom and volumes by 1.5% on average. Its competing phases and elements may have used any of our builds. Put on one zero, their energies agreed within 0.13 meV per atom in nine of ten, but about one magnetic run in fifty ended in another state."}, "notes": ["A learned potential took the relaxation's first steps, and DFT finished it. No distortion of lower symmetry was looked for, except any that an order of spins or orbitals brings, so the crystal may be unstable against one.", "The values with spin–orbit coupling rest on a further run, with no atom moved. All the others leave it out.", "The hull is built from a list of measured and predicted phases of these elements, in the same method. Most of those were relaxed by a learned potential and then loosely by DFT, which in a few left the potential's cell as it was.", "In our tests the cohesive energies of 22 transition metals missed by 0.4 eV per atom on average, and a compound carries its elements' errors in proportion.", "The states at the Fermi level are averaged over about 0.1 eV.", "A label such as Ni1 counts that element's sites, in the structure's order.", "The formation energy is relative to double hcp La, ferromagnetic fcc Ni, fcc Al and grey Sn.", "Our list of phases has no other structure of this formula, so none was compared.", "r²SCAN puts grey tin, the reference for Sn, about 0.1 eV per atom too far below white tin, the metal (against the real difference in Mehl et al., arXiv:2010.07168). So a metal's formation energy can be about 0.1 eV too high for each Sn atom, as our fit to measured intermetallics also finds, with a wide scatter. That changes its energy above the hull only where elemental Sn is a competing phase."], "values": {"formation_energy_eV_per_atom": -0.567, "energy_above_hull_meV_per_atom": 126, "cohesive_energy_eV_per_atom": 4.41, "band_gap_eV": 0.0, "states_at_fermi_level_per_eV_per_atom": 0.43, "unenhanced_sommerfeld_coefficient_mJ_per_K2_per_mol_of_atoms": 1.01, "density_g_per_cm3": 7.54, "volume_Å3_per_atom": 21.04, "magnetic_order": "none", "formation_energy_with_spin_orbit_eV_per_atom": -0.567, "band_gap_with_spin_orbit_eV": 0.0, "states_at_fermi_level_with_spin_orbit_per_eV_per_atom": 0.43, "dimensions_of_bonding": 3, "is_polar": false, "nearest_neighbours_Å": {"Ni–Sn": 2.52, "Al–Sn": 2.69, "La–Sn": 3.35}, "neighbours": {"La": "8 Sn (4 at 3.35 and 4 at 3.44 Å), 6 Ni (4 at 3.39 and 2 at 3.53 Å) and 2 Al at 3.53 Å", "Ni1": "4 Sn at 2.69 Å, 4 Al at 3.12 Å and 4 La at 3.53 Å", "Ni2": "5 Sn (1 at 2.52 and 4 at 2.57 Å) and 4 La at 3.39 Å", "Al": "4 Sn at 2.69 Å, 4 Ni at 3.12 Å and 4 La at 3.53 Å", "Sn1 and Sn2": "4 Ni at 2.57 Å, 4 Sn at 3.12 Å and 4 La at 3.44 Å [distorted cuboctahedron]", "Sn3": "3 Ni (1 at 2.52 and 2 at 2.69 Å), 2 Al at 2.69 Å and 4 La at 3.35 Å"}, "lowest_mixture_of_other_formulas": [{"formula": "LaNiSn2", "space_group": "Cmcm", "share_of_atoms": 0.8, "formation_energy_eV_per_atom": -0.698, "structure_is_from": "the Materials Project"}, {"formula": "NiAl", "space_group": "Pm-3m", "share_of_atoms": 0.2, "formation_energy_eV_per_atom": -0.676, "structure_is_from": "the Materials Project"}], "energy_above_that_mixture_meV_per_atom": 126}, "structure": {"cell": {"a": 4.418, "c": 10.777}, "sites": [["La", "2g", 0, 0.5, 0.2554], ["Ni", "1a", 0, 0, 0], ["Ni", "2g", 0, 0.5, 0.6227], ["Al", "1b", 0.5, 0.5, 0], ["Sn", "1c", 0.5, 0.5, 0.5], ["Sn", "1d", 0, 0, 0.5], ["Sn", "2g", 0, 0.5, 0.8569]], "relaxed_in": "r²SCAN", "before_relaxation": {"source": "a guess, made by putting other elements into a known structure and scaling its cell", "space_group": "P-4m2", "cell": {"a": 4.484, "c": 10.401}, "sites": [["La", "2g", 0, 0.5, 0.253], ["Ni", "1a", 0, 0, 0], ["Ni", "2g", 0, 0.5, 0.6181], ["Al", "1b", 0.5, 0.5, 0], ["Sn", "1c", 0.5, 0.5, 0.5], ["Sn", "1d", 0, 0, 0.5], ["Sn", "2g", 0, 0.5, 0.8623]]}}, "notes_on_the_results": {"notes": ["No lower state came from starting with parallel or opposed spins."]}, "run_times": {"relaxation_and_ground_state": ["The learned potential PET-OMat, first guess at the structure, which DFT may not use (10 atoms): 11 s on 4 vCPUs (AMD EPYC).", "r²SCAN single point, 10 runs: from 9 s (10 atoms, 144 k-points, light settings) to 39 s (20 atoms, 72 k-points, spin-polarised, light settings) on 4 vCPUs (AMD EPYC), summing to 4.4 min.", "r²SCAN single point (20 atoms, 72 k-points, spin-polarised, light settings): 19 s on 16 vCPUs (AMD EPYC).", "r²SCAN relaxation (10 atoms, 196 k-points, 5 steps): 15 s on 16 vCPUs (AMD EPYC).", "r²SCAN single point with band energies (10 atoms, 256 k-points, bands at 121 k-points): 15 s on 16 vCPUs (AMD EPYC).", "r²SCAN single point with density of states (10 atoms, 147 k-points, 1,176-point k-mesh for the density of states): 12 s on 16 vCPUs (AMD EPYC).", "r²SCAN+SOC single point with density of states (10 atoms, 147 k-points, 1,176-point k-mesh for the density of states): 48 s on 16 vCPUs (AMD EPYC).", "Together these used 48 vCPU-minutes."]}}